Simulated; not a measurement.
{"formula": "Ir2InB", "space_group": "Imm2", "property": "electric field gradients and quadrupole couplings", "method": {"name": "r²SCAN", "program": "dft", "known_error": "These runs use's own PAW data, which differ from the ground state's."}, "notes": ["The gradients are for atoms at rest. Vzz is the tensor's principal value of largest size. A coupling is the size of eQVzz/h, for the isotope's tabulated quadrupole moment Q (Stone, IAEA, INDC(NDS)-0833, 2021). A site's number counts its element's sites in the structure's order.", "Spin–orbit coupling is left out, which can move the gradients at and beside Ir and In. In our tests it moved some heavy elements' by next to nothing, and Bi's in Bi₂Se₃ by over half."], "caution": "Some of these results are doubtful; see the notes after them.", "values": {"sites": {"Ir1": {"Vzz_1e21_V_per_m2": -10.2, "asymmetry": 0.13, "Vzz_axis": "along b", "isotope": "191Ir", "quadrupole_coupling_size_MHz": 201, "highest_NQR_line_MHz": 101}, "Ir2": {"Vzz_1e21_V_per_m2": -5.44, "asymmetry": 0.59, "Vzz_axis": "along b", "isotope": "191Ir", "quadrupole_coupling_size_MHz": 107, "highest_NQR_line_MHz": 56.7}, "In": {"Vzz_1e21_V_per_m2": -12.5, "asymmetry": 0.77, "isotope": "115In", "quadrupole_coupling_size_MHz": 234, "highest_NQR_line_MHz": 37.1}, "B": {"Vzz_1e21_V_per_m2": 0.47, "asymmetry": 0.19, "isotope": "11B", "quadrupole_coupling_size_MHz": 0.463, "highest_NQR_line_MHz": 0.233}}}, "structure": {"cell": {"a": 2.873, "b": 2.931, "c": 13.469}, "sites": [["Ir", "2a", 0, 0, 0], ["Ir", "2b", 0, 0.5, 0.32], ["In", "2a", 0, 0, 0.6415], ["B", "2b", 0, 0.5, 0.8828]], "relaxed_in": "r²SCAN", "starting_structure": "a calculated one from the Alexandria database"}, "ground_state": {"method": "r²SCAN", "program": "dft", "energy_above_hull_meV_per_atom": 83, "magnetic_order": "none"}, "notes_on_the_results": {"notes": ["By Löwdin's projections in the DFT code, Ir1's d orbitals hold 8.01 electrons, and dxy + dx²−y² − (dxz + dyz)/2 − dz² is +0.05, with z along the axis of Vzz; Ir2's d orbitals hold 7.87 electrons, and dxy + dx²−y² − (dxz + dyz)/2 − dz² is +0.05, with z along the axis of Vzz. These counts move charge from anions to cations, so they compare only between sites with like neighbours, and to about 0.03 electron. A positive imbalance makes Vzz more positive, but uneven p orbitals, which aren't counted, often outweigh it.", "The gradient at Ir1 and Ir2 is less sure than the known error says.", "At In and B, a coarser mesh of k-points may change the gradient by up to a quarter, or by 0.04 × 10²¹ V/m² where it is small."]}, "run_times": {"this_property": ["r²SCAN single point with electric field gradients (4 atoms, 18,225 k-points): 4.0 min on 4 vCPUs (Intel Xeon).", "r²SCAN single point with electric field gradients on a coarser k-mesh as a check (4 atoms, 7,560 k-points): 2.5 min on 4 vCPUs (Intel Xeon).", "r²SCAN single point (4 atoms, 3,888 k-points): 95 s on 4 vCPUs (Intel Xeon).", "Together these used 32 vCPU-minutes."]}}